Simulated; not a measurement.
{"formula": "SrLaScO4", "space_group": "Cmc2_1", "property": "refractive index and optical absorption", "method": {"name": "r²SCAN by independent particles, moved to HSE06's gap, without excitons, local fields, phonons or spin–orbit coupling", "program": "dft", "known_error": "In our tests on 54 crystals with direct gaps over 1.2 eV, it missed the refractive index measured below the gap by 3% on average, while Abbe numbers were about a quarter too high, and absorption near the edge was often only half the measured."}, "notes": ["r²SCAN misplaces the f levels of La, so the transitions from or to them are unreliable.", "Coordinates of k are in the reciprocal axes of the conventional cell.", "The remaining notes are on the crystal's structure and ground state.", "The gap in r²SCAN is typically 20 to 30% too narrow, by our tests."], "structure": {"cell": {"a": 5.686, "b": 12.434, "c": 5.841}, "sites": [["Sr", "4a", 0, 0.1052, 0], ["La", "4a", 0, 0.3916, 0.0285], ["Sc", "4a", 0, 0.2463, 0.5162], ["O", "4a", 0, 0.0832, 0.5735], ["O", "4a", 0, 0.4274, 0.4333], ["O", "8b", 0.2462, 0.2704, 0.7685]], "relaxed_in": "r²SCAN", "starting_structure": "a calculated one from the Materials Project"}, "values": {"refractive_index_at_long_wavelengths": 1.97, "electronic_permittivity": 3.89, "refractive_index_at_589_nm": 2.01, "refractive_index_at_589_nm_by_polarisation": {"along a": 1.98, "along b": 2.03, "along c": 2.02}, "birefringence_at_long_wavelengths": 0.042, "birefringence_at_589_nm": 0.043, "abbe_number": 39, "onset_of_direct_absorption_at_1_per_μm_eV": 5.72, "onset_above_band_gap_eV": 0.33, "onset_of_direct_absorption_at_10_per_μm_eV": 6.07, "direct_absorption_at_589_nm_per_μm": 0, "efficiency_of_an_ideal_solar_cell_0.5_μm_thick_by_direct_absorption_percent": 0.0}, "ground_state": {"method": "r²SCAN", "program": "dft", "energy_above_hull_meV_per_atom": 33, "magnetic_order": "none"}, "notes_on_the_results": {"notes": ["Every transition is moved up by 1.16 eV, which makes the least direct gap 5.40 eV, as in HSE06. That is also its band gap.", "The transition across r²SCAN's least direct gap, at the zone-boundary point k = (0, 1, 0), is weak: its Kane energy 2|p|²/m is 0.20 eV, as a mean over polarisations (0.61 along a, 0.00 along b and 0.00 along c). The first transition at that point whose mean Kane energy is 1 eV or more lies 1.28 eV higher.", "Direct absorption that is under 1 per μm, but can still matter in a thick piece, begins at the least direct gap of 5.40 eV.", "Some polarisation reaches 1 per μm at 5.48 eV, and at 5.83 eV all of them do, a spread of 0.35 eV. By axis, it is first reached at 5.48 eV along a, 5.83 eV along b and 5.58 eV along c. In between, the strongest absorption falls back to 1.4 per μm, at 5.76 eV.", "Up to 12 eV, the mean ε₂, smoothed, has peaks of 5.6 at 7.5 eV and 5.5 at 9.3 eV.", "The onsets share the error of HSE06's gap. In our tests on crystals other than halides to which it gave 4 to 6 eV, HSE06 missed 14 measured band gaps by 0.4 eV on average, nearly always too narrow, and 28 edges of absorption by as much, either way."]}, "run_times": {"this_property": ["HSE06 single point with band energies (14 atoms, 36 k-points, bands at 3 k-points): 22 s on 16 vCPUs (AMD EPYC).", "r²SCAN single point with independent-particle optics, 2 runs (14 atoms, 96 k-points): 36 s (1 k-point for the optics, 70 empty bands) and 5.9 min (88 empty bands) on 4 vCPUs (AMD EPYC).", "Together these used 32 vCPU-minutes."]}}